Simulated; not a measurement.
{"material": "amorphous Sb₁₁Ga₁₀S₇₉", "family": "chalcogenide glasses", "design": {"Ge": 0, "As": 0, "Sb": 11, "Si": 0, "Ga": 10, "chalcogens": {"S": 100}}, "nominal_atomic_percent": {"Sb": 11, "Ga": 10, "S": 79.0}, "method": "One small cell of this glass, which a learned potential quenched from the melt. r²SCAN-D3 in the DFT code relaxed the atoms without spin, in a cell whose volume the potential had set, and HSE06 was run on the result. A gap lies between a cell's highest filled and lowest empty levels at Γ. The gap without tail states leaves about four orbitals per hundred atoms out of each band. The formation energy is from the elements' crystals, with no correction. The quench is many orders of magnitude faster than any real melt's, and the glass has no hydrogen or pores, so a deposited film may be denser or lighter. This composition may crystallise or unmix when it is really melted. In tests r²SCAN-D3 lowered the potential's resting cells by 20 to 75 meV/atom, so the potential's structures are approximate. No glass with Sb and without Ge was compared with measurements. In such selenides this potential has given Sb four Se at 2.72 Å, where measured Ge–Ga–Sb–Se glasses have three at 2.58 Å, so this network may be its artefact.", "check_against_measurements": "None of these values has been checked against measurements.", "atoms_in_the_cell": {"Ga": 8, "S": 62, "Sb": 8}, "shows_crystalline_order": false, "formation_energy_ev_per_atom": -0.168, "relaxation": {"converged": true, "steps": 21, "energy_change_ev": -4.24, "largest_force_left_ev_per_angstrom": 0.053}, "structure_from_the_learned_potential": {"cubic_cell_side_angstrom": 12.679, "positions_angstrom": {"Ga": [[5.338, 7.745, 4.259], [8.624, 11.974, 5.02], [2.99, 3.81, 8.801], [8.425, 8.21, 5.801], [3.595, 10.15, 8.585], [5.552, 9.343, 11.504], [11.819, 7.511, 7.428], [6.71, 0.18, 10.838]], "S": [[1.731, 8.887, 9.016], [7.347, 10.224, 6.134], [4.962, 3.031, 7.925], [6.352, 12.561, 8.589], [9.516, 7.938, 7.839], [8.694, 11.386, 2.86], [0.444, 0.336, 2.467], [8.983, 0.703, 11.144], [2.713, 7.705, 11.939], [7.163, 10.876, 11.784], [10.39, 3.14, 6.844], [9.859, 12.5, 8.049], [5.166, 4.731, 2.717], [3.399, 0.043, 1.051], [3.807, 8.297, 5.927], [10.984, 10.778, 12.349], [7.294, 1.112, 5.499], [11.216, 9.409, 4.288], [1.823, 1.33, 1.318], [6.202, 7.488, 0.052], [10.738, 9.233, 1.03], [4.049, 12.16, 2.92], [3.384, 0.736, 5.865], [7.016, 6.567, 5.176], [10.415, 4.565, 1.286], [0.552, 1.239, 4.322], [10.16, 2.085, 3.649], [4.668, 4.219, 0.792], [3.503, 6.009, 8.996], [10.931, 9.938, 10.475], [7.014, 1.684, 1.853], [2.397, 2.972, 10.849], [0.701, 5.634, 0.621], [1.932, 4.126, 5.667], [5.501, 8.938, 9.197], [9.221, 2.502, 10.249], [3.94, 10.292, 6.319], [1.476, 6.126, 5.617], [9.276, 4.574, 5.923], [5.854, 9.409, 2.771], [1.687, 7.414, 1.022], [1.521, 12.592, 5.534], [9.526, 6.771, 11.323], [9.743, 8.039, 3.967], [12.279, 6.086, 9.148], [1.556, 12.148, 10.45], [11.965, 5.666, 2.155], [12.177, 9.595, 2.484], [3.389, 9.641, 12.184], [1.205, 3.442, 7.45], [0.39, 9.434, 7.528], [0.437, 2.525, 10.49], [12.124, 6.189, 5.595], [3.389, 12.234, 9.5], [6.87, 5.56, 9.894], [8.714, 5.193, 2.133], [10.601, 12.05, 6.184], [3.969, 6.349, 3.039], [7.176, 8.362, 1.605], [0.391, 0.766, 9.417], [4.157, 1.203, 4.04], [5.332, 1.778, 11.47]], "Sb": [[5.548, 5.414, 7.85], [7.672, 10.486, 8.685], [9.339, 0.756, 1.77], [6.83, 3.294, 12.605], [8.088, 3.314, 4.002], [8.411, 1.838, 7.792], [9.289, 5.64, 9.188], [11.803, 7.591, 11.102]]}}, "structure_relaxed_by_dft": {"cubic_cell_side_angstrom": 12.679, "positions_angstrom": {"Ga": [[5.308, 7.558, 4.391], [8.599, 12.161, 5.132], [2.778, 3.599, 8.6], [8.572, 8.364, 5.853], [3.524, 10.263, 8.477], [4.928, 9.665, 11.593], [11.829, 7.248, 7.589], [6.488, 0.251, 11.01]], "S": [[1.825, 8.723, 8.861], [7.406, 10.311, 6.236], [4.726, 3.113, 7.546], [6.204, 12.528, 8.747], [9.624, 7.936, 7.898], [8.497, 11.615, 2.989], [0.43, 0.427, 1.979], [8.797, 0.204, 11.364], [1.993, 7.862, 12.026], [6.024, 11.335, 12.527], [10.313, 2.989, 6.978], [9.706, 12.422, 8.177], [5.49, 5.139, 2.068], [3.516, 0.491, 0.916], [3.83, 8.161, 6.069], [11.935, 10.596, 12.002], [7.323, 1.254, 5.681], [11.535, 9.648, 4.103], [2.042, 1.689, 1.505], [6.12, 7.734, 12.62], [10.793, 10.535, 0.992], [4.709, 0.009, 2.705], [3.096, 0.576, 5.54], [7.247, 6.691, 5.19], [10.866, 4.427, 1.15], [0.247, 0.456, 4.008], [10.255, 2.186, 3.751], [4.936, 5.764, 0.278], [3.117, 5.818, 9.056], [11.027, 9.439, 10.555], [7.374, 2.019, 1.569], [2.388, 2.885, 10.777], [1.539, 5.151, 1.048], [1.584, 3.769, 5.562], [5.256, 9.104, 9.436], [9.402, 2.163, 11.12], [4.019, 10.188, 6.228], [1.305, 5.812, 5.579], [9.075, 4.437, 6.218], [5.575, 9.235, 2.884], [1.964, 7.149, 1.343], [1.822, 11.946, 4.701], [9.193, 6.476, 11.312], [10.044, 8.201, 4.152], [12.233, 5.938, 9.378], [1.372, 12.173, 10.431], [0.002, 4.488, 2.227], [12.2, 9.447, 2.234], [2.754, 9.723, 12.33], [0.965, 3.006, 7.341], [0.619, 8.987, 7.266], [0.403, 2.573, 10.82], [11.951, 6.028, 5.661], [3.172, 12.318, 9.402], [6.631, 5.812, 9.555], [9.455, 5.387, 2.222], [10.518, 12.019, 6.346], [4.19, 5.738, 3.561], [6.94, 8.265, 1.694], [0.074, 0.852, 9.661], [4.27, 1.459, 3.972], [5.725, 2.359, 11.159]], "Sb": [[5.101, 5.533, 7.663], [7.73, 10.65, 8.691], [9.538, 0.828, 1.798], [7.559, 3.465, 12.234], [8.344, 3.642, 3.854], [8.206, 1.901, 7.855], [9.034, 5.624, 9.035], [11.542, 7.16, 11.407]]}}, "run_times": ["a learned potential's quench at 0.5 K/ps in LAMMPS, 4 melts to a run, 4 runs (400 atoms): 6,851 to 6,923 s each on 4 vCPUs (AMD EPYC).", "a learned potential's quench of 6 small cells in LAMMPS (78 atoms): 292 s on 4 vCPUs (AMD EPYC).", "r²SCAN-D3 relaxation, 6 runs (78 to 83 atoms): 116 to 448 s each on 16 vCPUs (AMD EPYC, Intel Xeon).", "r²SCAN-D3 single point, 6 runs (78 to 83 atoms): 8 to 14 s each on 16 vCPUs (AMD EPYC).", "HSE06 single point, 6 runs (78 to 83 atoms): 20 to 46 s each on 16 vCPUs (AMD EPYC, Intel Xeon)."]}